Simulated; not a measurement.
{"formula": "YbSe", "space_group": "Fm-3m", "property": "a lanthanide's 4f levels, the gap with them, and whether a valence holds", "method": {"name": "r²SCAN+U on the 4f shell, starting from the crystal as relaxed in r²SCAN+rVV10", "program": "our DFT code", "settings": {"U": 5, "valence": 2}, "run_in": "r²SCAN+U, with Yb²⁺ and U = 5 eV", "in_general": "The crystal is recalculated, unmoved, with U on the 4f electrons, their spins usually parallel, without spin–orbit coupling or multiplets. Gaps are mostly too narrow: at U = 5 eV, EuO gets 0.3 eV in its measured cell, against 0.9 measured (Steeneken, arXiv:1203.6771), and less if relaxed without U. Trivalent ions' 4f levels lie 1.5 to 2.5 eV too low against anions' states, which widens Ce³⁺'s gaps. Our DFT code or VASP gives the states and their weights on the 4f shell, and our own scripts steer the shell to its valence and read the levels from those weights.", "caveats": ["The U of 5 eV was chosen here among published values, partly by the measured gaps of the lanthanides' sesquioxides, which may have included this crystal.", "With a divalent lanthanide this gap also depends on the program, since VASP's gaps at the same U were 0.3 to 0.7 eV narrower in tests."]}, "values": {"band_gap_with_the_4f_electrons_by_r²SCAN+U_in_eV": 0.7, "position_of_the_highest_filled_4f_level_by_r²SCAN+U_in_eV": 1.6, "position_of_the_lowest_empty_4f_level_by_r²SCAN+U_in_eV": null, "whether_the_4f_shell_keeps_its_valence_in_r²SCAN+U": true}, "structure": {"cell": {"a": 5.783}, "sites": [["Yb", "4a", 0, 0, 0], ["Se", "4b", 0.5, 0.5, 0.5]], "relaxed_in": "r²SCAN+rVV10", "starting_structure": "a measured one from the Crystallography Open Database"}, "notes_on_the_results": {"notes": ["4f levels: our DFT code calculated the crystal again in r²SCAN+U, with U − J = 5 eV on Yb's 4f electrons, which are in the valence, without spin–orbit coupling and without moving an atom. It started Yb as Yb²⁺, 4f¹⁴.", "The shell keeps that count.", "The highest filled 4f level is centred 1.6 eV above the top of the filled states that are less than half 4f. The top of the valence band mixes 4f with other states, so the level from which these heights are measured can jump by over 1 eV between like crystals, whose heights shouldn't be compared.", "Band gap with the 4f electrons: 0.70 eV, from states that are 67% 4f to states that are 0% 4f. Between the states that are less than half 4f, it is about 2.7 eV."]}, "run_times": {"this_calculation": ["Our DFT code, r²SCAN+U ground state and band edges (2 atoms, 7×7×7 k-mesh): 6 s on 16 vCPUs (Intel Xeon)."]}}